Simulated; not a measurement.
{"formula": "CoIrF6", "space_group": "R-3", "property": "band gap and magnetic moments under pressure", "method": {"name": "r²SCAN+U (U = 2.3 eV on Co), from cells of slightly less and more volume with the shape and atoms relaxed, at 0 K", "program": "dft", "known_error": "In our tests of r²SCAN on nine mostly stiff crystals without moments, the gap's dE/d ln V was on average 1.0 eV from the measured one and its dE/dP 7 meV per GPa, though a soft crystal's error per GPa can be many times that, and those tests say nothing of a magnet's slopes."}, "notes": ["The slopes leave out spin–orbit coupling, which can change them.", "The remaining notes are on the crystal's structure and ground state.", "With spin–orbit coupling a gap in r²SCAN+U is usually too narrow, so it needn't be nearer the real one than the gap without.", "The magnetic orders were compared without spin–orbit coupling, which is strong on Ir, and can change which is lowest.", "r²SCAN+U can choose the wrong magnetic order, or give one to a crystal that really has none."], "caution": "Some of these results are doubtful; see the notes after them.", "structure": {"cell": {"a": 5.02, "c": 13.694}, "sites": [["Co", "3a", 0, 0, 0], ["Ir", "3b", 0, 0, 0.5], ["F", "18f", -0.0098, 0.3477, 0.7512]], "relaxed_in": "r²SCAN+U (U = 2.3 eV on Co)", "starting_structure": "a calculated one from the Open Quantum Materials Database"}, "values": {"gap_slope_with_pressure_meV_per_GPa": -19.3, "gap_slope_with_log_volume_eV": 0.69, "least_direct_gap_slope_with_log_volume_eV": 0.4, "log_moment_slope_with_log_volume": 0.06, "hydrostatic_bulk_modulus_GPa": 35.5}, "ground_state": {"method": "r²SCAN+U", "program": "dft", "energy_above_hull_meV_per_atom": 0, "band_gap_eV": 0.53, "band_gap_with_spin_orbit_eV": 0.35, "magnetic_order": "antiferromagnetic"}, "notes_on_the_results": {"notes": ["With 2% less and more volume (steps of 0.02 in ln V), and the shape and atoms relaxed, in the same magnetic order, the pressure changes by +0.78 and −0.64 GPa, which is a bulk modulus of 35.5 GPa. Each 1% of volume changes a by 0.50% and c by 0.00%.", "The r²SCAN+U gap changes by −14 meV when squeezed and by +13 meV when stretched, so dE/d ln V is 0.69 eV and dE/dP is −19.3 meV per GPa.", "The least direct gap changes by −8 meV when squeezed and by +9 meV when stretched, so its dE/d ln V is 0.40 eV and its dE/dP is −11.4 meV per GPa.", "The integral of the spin density's size, which is 0.49 μB per atom, changes by −0.12% when squeezed and by +0.10% when stretched, so d ln m/d ln V is 0.06.", "A slope of under 1 eV in the volume is within the method's error, so even its sign is unsure.", "The remaining notes are on the crystal's structure and ground state.", "In its magnetic order, a distortion strains the crystal by up to 1.2% and shifts atoms by up to 0.03 Å, which is averaged out in the structure that is given.", "The crystal has moments on Ir, which has no U, and in our tests on such compounds the gap in r²SCAN+U was typically a third of HSE06's."]}, "run_times": {"this_property": ["r²SCAN+U relaxation in a fixed cell, 9 runs (16 atoms, 200 k-points, spin-polarised): from 26 s (1 step) to 2.2 min (6 steps) on 16 vCPUs, summing to 11 min.", "r²SCAN+U single point with band energies, 3 runs (16 atoms, 200 k-points, spin-polarised): from 27 s to 38 s (both of those: bands at 97 k-points) on 16 vCPUs (AMD EPYC), summing to 1.7 min.", "Together these used 3.3 vCPU-hours."]}}